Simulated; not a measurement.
{"material": "Ti₂Ga on c-BN(110)", "family": "contacts to nitride semiconductors", "design": {"semiconductor": "c-BN", "face": "(110)", "contact": "Ti2Ga"}, "name": "Ti₂Ga on c-BN(110)", "semiconductor": "c-BN", "semiconductor_face": "(110)", "contact": "Ti2Ga", "contact_structure": "relaxed from COD 1522382", "contact_space_group": "P6_3/mmc", "spin": "none, so any magnetic order is left out", "terminating_element": null, "segregated_element": null, "method": "Periodic cells of alternating semiconductor and contact, each with two interfaces and its own orientation of the contact, which takes the strain. The learned potential PET-MAD chose each cell's endings and arrangement. Our DFT code then relaxed all but the semiconductor's middle in r²SCAN (PAW, 480 eV). A barrier joins r²SCAN's Fermi level to the bulk's HSE06 band edges through the electrostatic potential in that middle, with spin–orbit coupling in the valence edge. It and the interface energy are means of the cell's two interfaces. The interface energy is against the bulk semiconductor and the strained contact, whose strain energy is the learned potential's, at the chemical potentials given, which are in the middle of any range that is left free, and against the pure element for any added atoms. That with no reservoir has each cell at the potentials that favour it least, of those that the two crystals allow. A relaxation has settled once its forces are under 0.12 eV/Å and the next step promises under 0.03 eV, or once they are under 0.35 eV/Å and two steps have gained under 0.03 eV.", "check_against_measurements": {"summary": "This method failed its comparison with measurements on such contacts. Against published electron barriers of 13 contacts on GaN and AlN, it was 1.16 eV off (root mean square), though studies of n-type and p-type layers differ by more than that among themselves. Within one study, the difference between two contacts was 1.00 eV off, which is worse than the 0.42 eV of predicting none. AlGaN₂, BN, most compounds and interface energies are unchecked. That comparison came before the search was made to favour stoichiometric faces, and a rerun of most of its cases was still worse than predicting none. The calculated gaps of GaN and AlN are 3.15 and 5.61 eV, against a measured 3.43 (Liu et al., MRS Proceedings) and 6.02 (Physical Review B 82, 075208, 2010). So these values are this method's, and aren't known to be a real contact's.", "properties": {}}, "notes": ["with one cell, the barrier is that of the arrangement found, and another search could give a different one", "every interface is clean and at 0 K; the search lets the outer 3 to 4 Å of each crystal mix, which for a reactive metal can take up most or all of the contact, as that may be only 11 Å thick", "the search is short and can miss the lowest arrangement, and the barriers have no image lowering or band bending", "the k-mesh is shifted to leave out the zone's centre, so states at a band's very edge aren't sampled; a negative barrier means that the Fermi level lies in the band, and its size is rough", "VASP supplied the band edges' small steps from the k-mesh to the true extrema, and the spin–orbit shift", "in choosing the cells, any more or less N than a stoichiometric face has was priced at whichever end of the semiconductor's range of chemical potentials favours it least"], "electron_barrier_eV": 3.28, "hole_barrier_eV": 2.51, "hse06_band_gap_eV": 5.78, "interface_energy_J_per_m2": 2.27, "interface_energy_with_no_reservoir_J_per_m2": 2.95, "values_are": "means over the cells", "cells_without_a_result": 0, "barrier_standard_error_eV": 0.27, "barrier_standard_error_is": "from the 0.27 eV by which such a contact's cells usually scatter", "chemical_potentials_against_the_elements_eV": {"B": -1.32, "N": -1.32, "Ti": -0.35, "Ga": -0.69}, "cells": [{"contact_face": "(10-11)", "contact_strains_percent": [-1.7, -6.7], "area_angstrom2": 55.4, "formula": "B96Ga16N98Ti38", "electron_barrier_eV": 3.28, "hole_barrier_eV": 2.51, "interface_energy_J_per_m2": 2.27, "k_mesh": [6, 2, 1], "largest_force_eV_per_angstrom": 0.33, "relaxation_settled": true, "thickest_mixed_layer_angstrom": 0.0, "contact_atoms": 54, "contact_atoms_over_3.6_angstrom_from_the_semiconductors": 35, "structure_from_the_learned_potential": {"lattice_angstrom": [[2.555, 3.613, 0.0], [-10.22, 7.227, 0.0], [2.653, -3.664, 36.209]], "species": ["Ga", "Ti", "Ti", "Ga", "Ga", "Ga", "Ti", "Ti", "Ti", "Ti", "Ti", "Ti", "N", "N", "N", "N", "B", "B", "B", "N", "N", "B", "B", "N", "B", "B", "B", "N", "N", "N", "N", "B", "N", "B", "B", "B", "N", "N", "N", "B", "N", "B", "B", "N", "N", "B", "B", "N", "B", "B", "B", "N", "B", "N", "B", "N", "N", "B", "B", "N", "N", "N", "B", "B", "N", "B", "N", "B", "N", "B", "N", "B", "N", "N", "N", "N", "N", "N", "N", "B", "B", "B", "B", "B", "B", "N", "N", "N", "N", "N", "N", "B", "B", "B", "B", "B", "B", "N", "N", "N", "N", "N", "N", "B", "B", "B", "B", "B", "B", "N", "N", "N", "N", "N", "N", "B", "B", "B", "B", "B", "B", "N", "N", "N", "N", "N", "N", "B", "B", "B", "B", "B", "B", "N", "N", "N", "N", "N", "N", "B", "B", "B", "B", "B", "B", "N", "N", "B", "B", "N", "N", "B", "B", "N", "N", "B", "B", "N", "N", "N", "N", "B", "B", "B", "B", "N", "N", "B", "B", "B", "N", "B", "N", "B", "N", "B", "N", "B", "B", "N", "N", "N", "B", "B", "B", "N", "N", "B", "N", "N", "B", "N", "B", "B", "N", "B", "B", "N", "B", "B", "N", "B", "N", "N", "N", "N", "Ti", "Ti", "Ti", "Ti", "Ti", "Ti", "Ga", "Ga", "Ga", "Ti", "Ti", "Ga", "Ti", "Ti", "Ti", "Ti", "Ti", "Ti", "Ga", "Ga", "Ti", "Ti", "Ga", "Ga", "Ti", "Ti", "Ti", "Ti", "Ti", "Ti", "Ga", "Ga", "Ti", "Ti", "Ga", "Ga", "Ti", "Ti", "Ti", "Ti", "Ti", "Ti"], "cartesian_positions_angstrom": [[-5.803, 7.456, -13.312], [-5.543, 4.632, -13.202], [0.902, 2.896, -13.166], [-1.805, 2.163, -12.978], [-9.131, 7.225, -13.171], [-2.602, 5.275, -12.831], [-7.542, 5.884, -11.569], [-7.633, 8.874, -11.524], [-4.316, 6.439, -11.308], [-0.425, 4.023, -11.22], [-3.991, 3.497, -11.144], [-0.106, 0.932, -11.195], [-6.006, 4.735, -11.063], [-7.666, 9.954, -9.659], [-0.067, 2.648, -9.629], [-7.588, 6.313, -9.596], [-6.276, 5.44, -9.575], [-6.337, 9.136, -9.557], [1.27, 1.872, -9.558], [-2.629, 2.697, -9.557], [-2.553, 6.272, -9.52], [-1.374, 1.834, -9.532], [-1.304, 5.462, -9.445], [-5.062, 6.31, -9.454], [-3.82, 5.444, -9.408], [-7.631, 7.24, -8.347], [-0.001, -0.003, -8.338], [-6.367, 8.142, -8.336], [-8.933, 8.12, -8.329], [1.242, 4.475, -8.303], [-6.366, 4.506, -8.306], [-0.022, 3.563, -8.294], [-1.294, 4.458, -8.289], [-5.084, 7.248, -8.289], [-5.12, 3.602, -8.27], [-2.579, 3.584, -8.267], [-3.832, 4.472, -8.246], [-7.667, 9.938, -7.052], [-7.65, 6.332, -7.046], [-6.379, 9.044, -7.036], [-0.009, 2.678, -7.03], [1.282, 1.793, -7.027], [-6.372, 5.429, -7.021], [-2.56, 2.687, -7.008], [-2.559, 6.313, -7.001], [-1.287, 1.778, -7.009], [-1.285, 5.404, -6.982], [-5.103, 6.339, -7.001], [-3.837, 5.421, -6.977], [-7.656, 7.229, -5.755], [0.0, -0.005, -5.752], [-6.386, 8.143, -5.754], [-0.002, 3.593, -5.741], [-8.939, 8.123, -5.756], [-5.111, 7.236, -5.738], [-6.388, 4.521, -5.748], [-1.285, 0.885, -5.748], [-2.558, 3.603, -5.726], [-5.112, 3.62, -5.73], [-1.278, 4.498, -5.731], [-3.832, 4.515, -5.728], [-0.005, 2.697, -4.472], [-6.389, 9.04, -4.472], [-6.385, 5.421, -4.47], [-7.661, 6.323, -4.476], [1.281, 1.804, -4.474], [-7.667, 9.938, -4.475], [-1.28, 1.795, -4.468], [-5.112, 6.329, -4.465], [-1.277, 5.418, -4.458], [-2.555, 2.702, -4.464], [-3.836, 5.423, -4.456], [-2.556, 6.321, -4.469], [-6.387, 8.13, -3.194], [-3.832, 4.517, -3.194], [-6.387, 4.517, -3.194], [-1.278, 4.517, -3.194], [-8.942, 8.13, -3.194], [-1.278, 0.903, -3.194], [-7.665, 7.227, -3.194], [-5.11, 3.613, -3.194], [-5.11, 7.227, -3.194], [-2.555, 3.613, -3.194], [-10.22, 7.227, -3.194], [0.0, 3.613, -3.194], [-7.665, 6.323, -1.916], [-2.555, 6.323, -1.916], [-5.11, 6.323, -1.916], [-2.555, 2.71, -1.916], [-7.665, 9.936, -1.916], [0.0, 2.71, -1.916], [-6.387, 9.033, -1.916], [-3.832, 5.42, -1.916], [-6.387, 5.42, -1.916], [-1.278, 5.42, -1.916], [1.278, 1.807, -1.916], [-1.278, 1.807, -1.916], [-6.387, 8.13, -0.639], [-3.832, 4.517, -0.639], [-6.387, 4.517, -0.639], [-1.278, 4.517, -0.639], [-8.942, 8.13, -0.639], [-1.278, 0.903, -0.639], [-7.665, 7.227, -0.639], [-5.11, 3.613, -0.639], [-5.11, 7.227, -0.639], [-2.555, 3.613, -0.639], [0.0, 0.0, -0.639], [0.0, 3.613, -0.639], [-7.665, 6.323, 0.639], [-2.555, 6.323, 0.639], [-5.11, 6.323, 0.639], [-2.555, 2.71, 0.639], [-7.665, 9.936, 0.639], [0.0, 2.71, 0.639], [-6.387, 9.033, 0.639], [-3.832, 5.42, 0.639], [-6.387, 5.42, 0.639], [-1.278, 5.42, 0.639], [-8.942, 9.033, 0.639], [-1.278, 1.807, 0.639], [-6.387, 8.13, 1.916], [-3.832, 4.517, 1.916], [-6.387, 4.517, 1.916], [-1.278, 4.517, 1.916], [-8.942, 8.13, 1.916], [-1.278, 0.903, 1.916], [-7.665, 7.227, 1.916], [-5.11, 3.613, 1.916], [-5.11, 7.227, 1.916], [-2.555, 3.613, 1.916], [-10.22, 7.227, 1.916], [0.0, 3.613, 1.916], [-7.665, 6.323, 3.194], [-2.555, 6.323, 3.194], [-5.11, 6.323, 3.194], [-2.555, 2.71, 3.194], [-7.665, 9.936, 3.194], [0.0, 2.71, 3.194], [-6.387, 9.033, 3.194], [-3.832, 5.42, 3.194], [-6.387, 5.42, 3.194], [-1.278, 5.42, 3.194], [1.278, 1.807, 3.194], [-1.278, 1.807, 3.194], [-6.392, 8.138, 4.466], [-6.391, 4.513, 4.466], [-5.117, 7.23, 4.46], [-5.111, 3.61, 4.462], [-1.278, 4.511, 4.472], [-3.833, 4.507, 4.463], [-2.553, 3.608, 4.467], [-7.665, 7.233, 4.466], [-8.943, 8.133, 4.479], [-1.274, 0.902, 4.474], [0.002, 0.002, 4.475], [0.004, 3.615, 4.47], [-5.107, 6.315, 5.726], [-2.549, 6.308, 5.736], [-7.654, 6.334, 5.743], [-2.554, 2.688, 5.739], [-6.387, 5.422, 5.73], [-3.828, 5.411, 5.725], [-6.376, 9.049, 5.735], [-1.275, 5.401, 5.744], [0.005, 2.711, 5.748], [-7.657, 9.946, 5.757], [-1.267, 1.802, 5.75], [1.286, 1.818, 5.755], [-5.114, 7.229, 6.973], [-6.378, 8.153, 7.0], [-5.114, 3.603, 6.983], [-6.39, 4.505, 7.003], [-2.56, 3.583, 7.002], [-3.832, 4.489, 7.0], [-7.649, 7.245, 7.016], [-1.285, 4.488, 7.031], [0.007, 3.605, 7.02], [0.014, 0.016, 7.03], [-1.273, 0.904, 7.045], [-8.927, 8.144, 7.04], [-5.105, 6.277, 8.238], [-3.851, 5.39, 8.255], [-6.401, 5.419, 8.268], [-6.359, 9.066, 8.286], [-2.587, 2.672, 8.298], [-2.572, 6.273, 8.279], [-1.302, 5.378, 8.291], [-7.645, 6.328, 8.301], [0.007, 2.704, 8.315], [-1.278, 1.81, 8.327], [-7.644, 9.959, 8.334], [1.311, 1.829, 8.342], [-5.089, 7.243, 9.397], [-6.333, 8.118, 9.444], [-5.139, 3.657, 9.447], [-2.643, 3.645, 9.523], [-3.832, 8.093, 9.523], [-0.008, 3.685, 9.54], [0.048, 0.128, 9.537], [-3.903, 4.502, 9.538], [-7.554, 7.251, 9.592], [-8.865, 8.132, 9.595], [-1.339, 4.458, 9.624], [-1.279, 0.933, 9.646], [-7.339, 6.554, 11.041], [-5.194, 5.283, 11.16], [-1.346, 2.754, 11.22], [-1.686, 5.854, 11.213], [-5.516, 8.24, 11.266], [1.271, 3.519, 11.506], [-8.879, 7.731, 11.588], [-3.071, 4.023, 12.837], [-7.143, 9.261, 13.062], [-3.921, 7.135, 12.981], [-6.799, 6.454, 13.132], [-0.371, 4.735, 13.209], [-0.208, 1.857, 13.363], [1.519, 3.344, 14.637], [-4.852, 5.091, 14.501], [-8.496, 7.617, 14.8], [-2.083, 5.909, 14.739], [-5.648, 8.35, 14.909], [-1.91, 3.08, 15.02], [-6.482, 6.238, 16.162], [-0.126, 4.513, 16.246], [-3.747, 7.027, 16.447], [0.058, 1.645, 16.461], [-7.416, 9.621, 16.635], [-3.611, 4.231, 16.67], [-8.182, 7.46, 17.799], [-1.808, 5.658, 17.909], [-5.445, 8.237, 18.033], [-1.618, 2.822, 18.122], [-5.273, 5.399, 18.312], [1.13, 3.593, 18.32], [-3.514, 6.865, 19.527], [0.383, 1.413, 19.544], [-3.31, 3.986, 19.759], [-7.143, 9.456, 19.636], [-6.957, 6.628, 19.894], [-0.531, 4.735, 20.006], [-5.312, 8.18, 21.168], [-1.318, 2.576, 21.279], [-5.019, 5.227, 21.348], [1.464, 3.349, 21.5], [-2.234, 5.882, 21.54], [-8.505, 7.759, 21.626]]}, "structure_relaxed_in_r2scan": {"lattice_angstrom": [[2.555, 3.613, 0.0], [-10.22, 7.227, 0.0], [2.632, -3.654, 36.179]], "species": ["Ga", "Ti", "Ti", "Ga", "Ga", "Ga", "Ti", "Ti", "Ti", "Ti", "Ti", "Ti", "N", "N", "N", "N", "B", "B", "B", "N", "N", "B", "B", "N", "B", "B", "B", "N", "N", "N", "N", "B", "N", "B", "B", "B", "N", "N", "N", "B", "N", "B", "B", "N", "N", "B", "B", "N", "B", "B", "B", "N", "B", "N", "B", "N", "N", "B", "B", "N", "N", "N", "B", "B", "N", "B", "N", "B", "N", "B", "N", "B", "N", "N", "N", "N", "N", "N", "N", "B", "B", "B", "B", "B", "B", "N", "N", "N", "N", "N", "N", "B", "B", "B", "B", "B", "B", "N", "N", "N", "N", "N", "N", "B", "B", "B", "B", "B", "B", "N", "N", "N", "N", "N", "N", "B", "B", "B", "B", "B", "B", "N", "N", "N", "N", "N", "N", "B", "B", "B", "B", "B", "B", "N", "N", "N", "N", "N", "N", "B", "B", "B", "B", "B", "B", "N", "N", "B", "B", "N", "N", "B", "B", "N", "N", "B", "B", "N", "N", "N", "N", "B", "B", "B", "B", "N", "N", "B", "B", "B", "N", "B", "N", "B", "N", "B", "N", "B", "B", "N", "N", "N", "B", "B", "B", "N", "N", "B", "N", "N", "B", "N", "B", "B", "N", "B", "B", "N", "B", "B", "N", "B", "N", "N", "N", "N", "Ti", "Ti", "Ti", "Ti", "Ti", "Ti", "Ga", "Ga", "Ga", "Ti", "Ti", "Ga", "Ti", "Ti", "Ti", "Ti", "Ti", "Ti", "Ga", "Ga", "Ti", "Ti", "Ga", "Ga", "Ti", "Ti", "Ti", "Ti", "Ti", "Ti", "Ga", "Ga", "Ti", "Ti", "Ga", "Ga", "Ti", "Ti", "Ti", "Ti", "Ti", "Ti"], "cartesian_positions_angstrom": [[-5.797, 7.482, -13.343], [-5.536, 4.631, -13.246], [0.914, 2.914, -13.221], [-1.772, 2.155, -13.045], [-9.169, 7.253, -13.15], [-2.687, 5.345, -12.827], [-7.482, 5.911, -11.588], [-7.618, 8.884, -11.549], [-4.407, 6.494, -11.293], [-0.433, 4.032, -11.254], [-4.047, 3.56, -11.125], [-0.12, 0.935, -11.146], [-5.957, 4.747, -11.089], [-7.66, 9.958, -9.66], [-0.075, 2.641, -9.646], [-7.595, 6.321, -9.604], [-6.272, 5.457, -9.562], [-6.334, 9.145, -9.558], [1.269, 1.886, -9.579], [-2.638, 2.704, -9.56], [-2.556, 6.281, -9.505], [-1.403, 1.831, -9.547], [-1.311, 5.453, -9.466], [-5.061, 6.317, -9.428], [-3.819, 5.448, -9.436], [-7.629, 7.254, -8.353], [-0.002, 0.014, -8.343], [-6.368, 8.159, -8.34], [-8.931, 8.134, -8.347], [1.239, 4.486, -8.304], [-6.361, 4.522, -8.3], [-0.024, 3.572, -8.317], [-1.292, 4.46, -8.295], [-5.086, 7.264, -8.288], [-5.108, 3.612, -8.277], [-2.579, 3.594, -8.287], [-3.827, 4.492, -8.251], [-7.666, 9.944, -7.049], [-7.657, 6.341, -7.045], [-6.381, 9.053, -7.041], [-0.007, 2.686, -7.04], [1.281, 1.799, -7.045], [-6.377, 5.442, -7.024], [-2.566, 2.691, -7.01], [-2.55, 6.31, -7.0], [-1.293, 1.786, -7.017], [-1.28, 5.399, -7.0], [-5.104, 6.339, -6.998], [-3.835, 5.428, -6.988], [-7.665, 7.231, -5.761], [-0.0, -0.005, -5.76], [-6.388, 8.136, -5.752], [-0.003, 3.597, -5.754], [-8.945, 8.129, -5.76], [-5.108, 7.23, -5.746], [-6.384, 4.52, -5.744], [-1.281, 0.888, -5.745], [-2.56, 3.604, -5.739], [-5.114, 3.608, -5.737], [-1.279, 4.501, -5.732], [-3.838, 4.512, -5.728], [-0.001, 2.703, -4.475], [-6.386, 9.036, -4.477], [-6.389, 5.423, -4.473], [-7.664, 6.328, -4.472], [1.279, 1.802, -4.477], [-7.663, 9.936, -4.476], [-1.28, 1.799, -4.47], [-5.115, 6.332, -4.461], [-1.285, 5.418, -4.461], [-2.559, 2.704, -4.467], [-3.839, 5.423, -4.461], [-2.56, 6.323, -4.462], [-6.387, 8.13, -3.194], [-3.832, 4.517, -3.194], [-6.387, 4.517, -3.194], [-1.278, 4.517, -3.194], [-8.942, 8.13, -3.194], [-1.278, 0.903, -3.194], [-7.665, 7.227, -3.194], [-5.11, 3.613, -3.194], [-5.11, 7.227, -3.194], [-2.555, 3.613, -3.194], [-10.22, 7.227, -3.194], [0.0, 3.613, -3.194], [-7.665, 6.323, -1.916], [-2.555, 6.323, -1.916], [-5.11, 6.323, -1.916], [-2.555, 2.71, -1.916], [-7.665, 9.936, -1.916], [0.0, 2.71, -1.916], [-6.387, 9.033, -1.916], [-3.832, 5.42, -1.916], [-6.387, 5.42, -1.916], [-1.278, 5.42, -1.916], [1.278, 1.807, -1.916], [-1.278, 1.807, -1.916], [-6.387, 8.13, -0.639], [-3.832, 4.517, -0.639], [-6.387, 4.517, -0.639], [-1.278, 4.517, -0.639], [-8.942, 8.13, -0.639], [-1.278, 0.903, -0.639], [-7.665, 7.227, -0.639], [-5.11, 3.613, -0.639], [-5.11, 7.227, -0.639], [-2.555, 3.613, -0.639], [0.0, 0.0, -0.639], [0.0, 3.613, -0.639], [-7.665, 6.323, 0.639], [-2.555, 6.323, 0.639], [-5.11, 6.323, 0.639], [-2.555, 2.71, 0.639], [-7.665, 9.936, 0.639], [0.0, 2.71, 0.639], [-6.387, 9.033, 0.639], [-3.832, 5.42, 0.639], [-6.387, 5.42, 0.639], [-1.278, 5.42, 0.639], [-8.942, 9.033, 0.639], [-1.278, 1.807, 0.639], [-6.387, 8.13, 1.916], [-3.832, 4.517, 1.916], [-6.387, 4.517, 1.916], [-1.278, 4.517, 1.916], [-8.942, 8.13, 1.916], [-1.278, 0.903, 1.916], [-7.665, 7.227, 1.916], [-5.11, 3.613, 1.916], [-5.11, 7.227, 1.916], [-2.555, 3.613, 1.916], [-10.22, 7.227, 1.916], [0.0, 3.613, 1.916], [-7.665, 6.323, 3.194], [-2.555, 6.323, 3.194], [-5.11, 6.323, 3.194], [-2.555, 2.71, 3.194], [-7.665, 9.936, 3.194], [0.0, 2.71, 3.194], [-6.387, 9.033, 3.194], [-3.832, 5.42, 3.194], [-6.387, 5.42, 3.194], [-1.278, 5.42, 3.194], [1.278, 1.807, 3.194], [-1.278, 1.807, 3.194], [-6.38, 8.137, 4.463], [-6.391, 4.515, 4.462], [-5.11, 7.226, 4.461], [-5.115, 3.611, 4.462], [-1.276, 4.514, 4.477], [-3.832, 4.504, 4.465], [-2.551, 3.605, 4.47], [-7.661, 7.238, 4.47], [-8.942, 8.135, 4.476], [-1.272, 0.907, 4.48], [0.003, 0.004, 4.477], [0.005, 3.615, 4.473], [-5.106, 6.318, 5.728], [-2.555, 6.312, 5.737], [-7.656, 6.334, 5.741], [-2.55, 2.698, 5.748], [-6.386, 5.422, 5.733], [-3.831, 5.41, 5.731], [-6.378, 9.046, 5.739], [-1.274, 5.415, 5.749], [0.005, 2.717, 5.755], [-7.657, 9.949, 5.757], [-1.268, 1.808, 5.761], [1.284, 1.819, 5.759], [-5.116, 7.232, 6.986], [-6.381, 8.149, 6.986], [-5.115, 3.605, 6.998], [-6.391, 4.504, 6.993], [-2.562, 3.596, 7.017], [-3.836, 4.496, 7.003], [-7.655, 7.253, 7.023], [-1.282, 4.503, 7.03], [0.006, 3.616, 7.037], [0.018, 0.02, 7.046], [-1.267, 0.91, 7.046], [-8.933, 8.157, 7.044], [-5.102, 6.292, 8.244], [-3.85, 5.402, 8.273], [-6.389, 5.421, 8.275], [-6.352, 9.072, 8.28], [-2.587, 2.68, 8.301], [-2.569, 6.271, 8.286], [-1.3, 5.387, 8.304], [-7.635, 6.337, 8.304], [0.019, 2.718, 8.329], [-1.272, 1.824, 8.336], [-7.628, 9.972, 8.346], [1.328, 1.845, 8.354], [-5.081, 7.239, 9.423], [-6.321, 8.127, 9.424], [-5.149, 3.649, 9.464], [-2.667, 3.644, 9.535], [-3.831, 8.103, 9.513], [-0.005, 3.694, 9.56], [0.061, 0.136, 9.558], [-3.913, 4.508, 9.546], [-7.535, 7.27, 9.579], [-8.861, 8.139, 9.604], [-1.345, 4.454, 9.631], [-1.274, 0.936, 9.648], [-7.248, 6.57, 11.09], [-5.247, 5.347, 11.149], [-1.362, 2.74, 11.159], [-1.684, 5.871, 11.219], [-5.572, 8.262, 11.252], [1.29, 3.49, 11.517], [-8.809, 7.723, 11.596], [-3.017, 4.004, 12.839], [-7.124, 9.265, 13.06], [-3.964, 7.178, 13.044], [-6.804, 6.439, 13.201], [-0.357, 4.725, 13.235], [-0.215, 1.852, 13.34], [1.514, 3.333, 14.638], [-4.816, 5.087, 14.471], [-8.523, 7.629, 14.794], [-2.071, 5.914, 14.7], [-5.711, 8.399, 14.965], [-1.914, 3.079, 15.048], [-6.491, 6.249, 16.142], [-0.128, 4.509, 16.235], [-3.769, 7.048, 16.369], [0.038, 1.65, 16.466], [-7.443, 9.637, 16.668], [-3.624, 4.244, 16.662], [-8.194, 7.467, 17.802], [-1.81, 5.665, 17.868], [-5.466, 8.259, 18.035], [-1.627, 2.829, 18.104], [-5.301, 5.428, 18.282], [1.103, 3.611, 18.33], [-3.507, 6.868, 19.45], [0.364, 1.426, 19.515], [-3.331, 4.014, 19.736], [-7.141, 9.458, 19.675], [-6.99, 6.651, 19.902], [-0.564, 4.763, 19.993], [-5.252, 8.134, 21.07], [-1.333, 2.594, 21.197], [-5.03, 5.226, 21.288], [1.412, 3.38, 21.588], [-2.283, 5.934, 21.523], [-8.561, 7.82, 21.626]]}}], "notes_on_the_results": {"notes": ["in cell 1 one or more of the contact's atoms have at least four N neighbours, as in their nitride, which the mixed layer's thickness can miss; the barrier is that of this reacted interface", "the search could add or remove atoms at the chemical potentials given, as if from a reservoir, and the interface energy includes what that gained; had the two crystals been their only source, with pure elements left over, the same cells would give 2.95 J/m², or less if those elements reacted in turn"]}, "run_times": ["structure search with the learned potential PET-MAD (248 atoms): 1,013 s on 16 vCPUs (Intel Xeon).", "r²SCAN relaxation in our DFT code (248 atoms): 666 s on 16 vCPUs (Intel Xeon).", "r²SCAN single point in our DFT code (248 atoms): 2,194 s on 16 vCPUs (Intel Xeon)."]}